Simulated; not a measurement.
{"formula": "In7Ga3", "space_group": "P-1", "property": "surface energy and work function", "of": {"face": "(0 1 0)", "terminations": ["Ga, with In at 0.76 Å beneath it as cut", "In, with In at 0.61 Å and Ga at 1.45 Å beneath it as cut"]}, "method": {"name": "r²SCAN on a slab", "program": "dft", "known_error": "In our r²SCAN tests, work functions were 0.2 eV too low on average and up to 0.7 (37 faces of 16 crystals), and five elements' mean surface energies within 21% of measurement; compounds' are untested."}, "notes": ["The surface stress is rough: in our test on one face of a metal, it went from 0.8 to 1.9 N/m with the mesh and the thickness.", "The cut breaks 17.7 In–Ga (2.80 to 3.28 Å) and 8.9 In–In (3.04 to 3.10 Å) bonds per nm², for the two new faces together.", "The slab's two sides differ, so its energy and stress are their means, and any pair of numbers is in the order of the terminations.", "The slab is bare and stoichiometric. A learned potential (PET-OMat) chose its cut and starting positions, from which r²SCAN relaxed it, with its middle held. A reconstruction may have been missed, and no other thickness was tried."], "caution": "Some of these results are doubtful; see the notes after them.", "values": {"mean_surface_energy_J_per_m2": 0.42, "work_function_eV": [4.16, 4.13], "mean_tensile_surface_stress_averaged_over_directions_N_per_m": 1.2, "outer_atoms_move_out_from_slab_middle_A": [{"Ga": -0.75}, {"In": -0.4}]}, "structure": {"cell": {"a": 4.536, "b": 8.454, "c": 7.466, "alpha": 120.41, "beta": 91.09, "gamma": 86.28}, "sites": [["In", "1a", 0, 0, 0], ["In", "2i", 0.1575, 0.6049, 0.4187], ["In", "2i", 0.2267, 0.0983, 0.6586], ["In", "2i", 0.4402, 0.6888, 0.944], ["Ga", "1c", 0, 0.5, 0], ["Ga", "2i", 0.372, 0.1964, 0.3408]], "relaxed_in": "r²SCAN", "starting_structure": "a calculated one from the Alexandria database", "slab": {"atoms": 20, "thickness_A": 14.6, "surface_cell": {"a": 4.54, "b": 7.47, "gamma": 88.9}}}, "ground_state": {"method": "r²SCAN", "program": "dft", "energy_above_hull_meV_per_atom": 51, "magnetic_order": "none"}, "notes_on_the_results": {"notes": ["Relaxing forms new In–Ga bonds of 2.80 Å in place of severed ones.", "It moves In atoms by up to 1.7 Å, so the values are of a face that has rearranged, and may no longer end as it was cut.", "Another cut of this face, which the learned potential puts about as low or lower, wasn't calculated to the end or failed a check.", "The remaining notes are on the crystal's structure and ground state.", "The crystal's relaxation moved far from the starting structure."]}, "run_times": {"this_property": ["The learned potential PET-OMat, first guess at the structure, which DFT may not use (10 atoms): 6 s on 4 vCPUs (AMD EPYC).", "The learned potential PET-OMat, screening and relaxations of candidate slabs, 3 runs (at most 112 atoms): from 1.9 min (1 face) to 12 min (16 faces) on 16 vCPUs (AMD EPYC), summing to 15 min.", "r²SCAN relaxation in a fixed cell, 5 runs (cell with vacuum): from 44 s (20 atoms, 40 k-points, 9 steps) to 2.3 min (40 atoms, 24 k-points, 10 steps) on 16 vCPUs, summing to 6.0 min.", "r²SCAN single point, 10 runs: from 19 s (10 atoms, 864 k-points) to 1.7 min (40 atoms, 48 k-points, cell with vacuum) on 16 vCPUs, summing to 6.8 min.", "Together these used 7.5 vCPU-hours.", "These runs were for 5 cuts of its faces together."]}}